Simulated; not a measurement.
{"material": "amorphous In₇₂Ga₁₈Zn₁₀ oxide", "nominal_atomic_percent": {"Ga": 7.35, "In": 29.39, "O": 59.18, "Zn": 4.08}, "how_its_cells_were_made": "The learned potential PET-MAD-S 1.6 cooled 6 melts of about 100 atoms (starting temperature 3200 to 3400 K) at 71 to 210 K/ps, with its pressure corrected to DFT's, to 45% of their starting temperature, and then to 300 K in a few ps. VASP, in r²SCAN+rVV10 without spin, then relaxed each glass's atoms and volume at 0 K. Springs kept the hot anions from pairing. So fast a quench leaves more disorder than a real glass has, and the composition may really crystallise or unmix.", "cell": "Number 6 of 6. One cell's values scatter about the glass's.", "atoms_in_the_cell": {"Ga": 8, "In": 30, "O": 61, "Zn": 4}, "structure": {"method": "A learned potential's quench, last relaxed in r²SCAN+rVV10 by our DFT code.", "cubic_cell_side_angstrom": 11.023, "positions_angstrom": {"Ga": [[9.6, 3.8, 3.64], [3.79, 9.1, 9.75], [2.02, 0.42, 4.33], [0.69, 7.26, 7.55], [2.54, 7.7, 1.04], [10.53, 7.18, 3.1], [9.86, 4.9, 6.7], [3.56, 2.83, 10.78]], "In": [[5.76, 1.16, 8.48], [6.0, 1.53, 1.93], [2.54, 0.23, 1.12], [6.35, 6.79, 10.25], [8.8, 1.85, 8.53], [5.15, 8.79, 2.02], [10.71, 9.3, 0.99], [2.17, 8.49, 4.1], [10.71, 6.24, 10.73], [9.27, 2.98, 0.82], [6.52, 4.73, 7.39], [6.27, 9.17, 7.43], [1.44, 5.08, 4.87], [4.55, 5.09, 2.27], [7.73, 10.01, 10.81], [3.1, 5.69, 9.62], [7.63, 6.3, 2.08], [0.66, 2.77, 9.63], [0.39, 10.41, 9.09], [3.08, 10.6, 7.23], [7.82, 9.9, 3.04], [5.08, 10.5, 4.76], [3.64, 3.39, 7.39], [10.47, 10.01, 5.67], [9.06, 8.22, 8.31], [4.0, 6.92, 6.63], [1.35, 3.88, 1.74], [7.37, 7.18, 5.14], [0.3, 2.26, 6.5], [7.83, 1.2, 5.51]], "O": [[9.14, 10.49, 1.54], [1.16, 8.17, 2.15], [8.13, 2.92, 4.36], [2.36, 6.8, 7.93], [10.94, 8.99, 7.47], [2.29, 9.5, 8.77], [4.99, 10.15, 8.88], [7.51, 0.35, 9.27], [1.25, 0.02, 2.7], [9.95, 1.8, 10.24], [6.05, 7.03, 6.79], [8.79, 4.59, 2.16], [8.24, 8.73, 6.47], [9.84, 7.32, 1.2], [6.32, 0.06, 6.47], [6.9, 7.97, 0.96], [2.07, 3.45, 6.06], [7.22, 8.44, 9.25], [0.4, 1.06, 4.88], [5.3, 3.24, 2.96], [3.91, 1.38, 7.6], [6.13, 5.33, 0.8], [7.27, 5.16, 9.33], [4.21, 1.39, 0.85], [10.96, 4.26, 0.11], [3.89, 7.07, 2.09], [5.05, 2.86, 9.65], [1.0, 10.48, 0.01], [6.57, 0.62, 3.76], [2.45, 3.7, 9.18], [3.31, 4.54, 0.56], [7.33, 2.4, 0.57], [2.81, 6.71, 4.96], [10.33, 6.61, 8.75], [5.16, 3.84, 5.8], [8.7, 7.48, 3.51], [1.68, 6.82, 10.73], [4.34, 9.12, 6.33], [6.29, 8.81, 3.94], [0.12, 6.15, 6.24], [6.36, 10.48, 1.35], [8.19, 5.44, 6.27], [1.03, 1.14, 8.2], [3.49, 9.31, 0.56], [10.28, 3.53, 7.94], [9.73, 9.39, 9.99], [0.25, 5.46, 3.11], [3.69, 9.74, 3.3], [1.82, 10.05, 5.61], [9.15, 10.86, 4.29], [10.53, 3.87, 5.22], [10.57, 2.62, 2.47], [6.32, 5.84, 3.71], [0.08, 8.38, 4.42], [4.49, 5.21, 8.02], [1.82, 2.23, 0.38], [7.16, 2.62, 7.51], [2.7, 4.15, 3.32], [9.53, 0.83, 6.83], [4.39, 7.36, 9.9], [3.64, 1.11, 4.7]], "Zn": [[3.92, 2.98, 4.42], [6.48, 3.82, 10.57], [6.55, 3.99, 4.34], [10.46, 0.77, 3.09]]}}, "density": {"method": "The volume that VASP's r²SCAN+rVV10 gave after the learned potential's quench.", "known_error": "It was 4% from the measured density (root mean square) in 45 oxide glasses and dense films.", "g_per_cm3": 6.5}, "thermal_conductivity": {"method": "Calculated by the harmonic theory of Allen and Feldman, in r²SCAN+rVV10 without spin, by our plane-wave PAW DFT code. That relaxed the cell's atoms again at its volume, to 0.003 eV/Å, and found its force constants by perturbation theory, at 500 eV and Γ. They were interpolated to 4×4×4 wavevectors, with the long-ranged forces of the Born charges. A mode's diffusivity sums its couplings to the others by the heat flux, and we gave that sum's delta function a Gaussian's standard deviation of 0.95 meV, which is four spacings of the lower half of the modes. The modes have Bose–Einstein statistics, and the structure is frozen at every temperature. Anharmonicity, the long free paths of sound waves, any electrons' heat and a film's interfaces are left out.", "known_error": "It usually reads low, and it failed its check on films. For about 55 bulk oxide glasses at room temperature, it gave a median 0.8 of the measured value, and 0.65 to 1.1 for eight in ten. About a quarter of those were measured as diffusivities, which we multiplied by our own heat capacities. For 19 oxide and nitride films the median was 0.8 too, but that range was 0.5 to 1.6, and it predicted the changes between one laboratory's films no better than assuming none. In–Zn and In–Ga–Zn oxides read 0.45 to 0.75, and no oxide of Hf or Zr could be checked. Other temperatures are nearly unchecked, and the cold values can be much lower still, as Si₃N₄'s was at 100 K.", "at_300_k_w_per_m_k": 0.782, "along_x_y_and_z_at_300_k_w_per_m_k": [0.825, 0.722, 0.8], "by_temperature_w_per_m_k": {"100 K": 0.457, "150 K": 0.591, "200 K": 0.68, "250 K": 0.741, "300 K": 0.782, "400 K": 0.831, "500 K": 0.858, "600 K": 0.873}}, "dielectric_response": {"method": "Perturbation theory in r²SCAN+rVV10 by our DFT code, on a shifted 2×2×2 mesh, with the ions' part from the harmonic modes at Γ. One soft mode can dominate that part in a cell.", "known_error": "These weren't themselves checked against measurements. In 356 oxide cells both constants were a median 2% above those of a method in VASP, whose static constant erred by about 25% against measured oxides. That one was 1.6 to 1.8 times too high for five of nine films with much La or Zr, and only 0.4 to 0.6 of the four highest measured constants, those of Nb₂O₅, SrTa₂O₆, LaLuO₃ and a bismuth borate.", "electronic_dielectric_constant": 4.36, "static_dielectric_constant": 16.6, "mean_born_charges_e": {"Ga": 2.87, "In": 3.25, "O": -2.12, "Zn": 2.16}}, "notes_on_the_results": {"remarks": ["1 of the 6 melts showed Bragg peaks at first, and ended amorphous only when cooled again, faster."]}, "run_times": ["r²SCAN+rVV10 relaxation, perturbation theory with a field and Allen–Feldman sums in our DFT code (103 atoms): 681 s on 16 vCPUs (AMD EPYC)."]}